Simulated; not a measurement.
{"formula": "ScPdSn", "space_group": "P-62c", "property": "plasma frequency and Fermi velocity", "method": {"name": "r²SCAN", "program": "The DFT code and BoltzTraP2 26.3.1", "known_error": "In our tests on 28 metals, its plasma frequencies missed the measured ones by 13% in the median and were mostly too high, most of all in the magnets Fe and FeSn, at 1.7 and 2.6 times the measured."}, "notes": ["BoltzTraP2 interpolated the bands from 2280 irreducible k-points. The sums over the Fermi surface are at 300 K, without spin–orbit coupling. The plasma frequency is Drude's, unscreened. All electrons are taken to have one mean free path λ, which isn't calculated. Correlations that make electrons heavier are left out."], "structure": {"cell": {"a": 7.491, "c": 7.191}, "sites": [["Sc", "6h", 0.0143, 0.4002, 0.25], ["Pd", "2b", 0, 0, 0.25], ["Pd", "4f", "1/3", "2/3", 0.5318], ["Sn", "6g", 0.7249, 0, 0]], "relaxed_in": "r²SCAN", "starting_structure": "a calculated one from the Materials Project"}, "values": {"plasma_frequency_eV": 1.95, "rms_fermi_velocity_1e5_m_per_s": 3.02, "resistivity_times_mean_free_path_1e-16_ohm_m2": 41.9, "lowest_plasma_frequency_eV": 1.25, "highest_plasma_frequency_eV": 2.88, "resistivity_times_mean_free_path_along_best_axis_1e-16_ohm_m2": 22.0, "resistivity_times_mean_free_path_along_worst_axis_1e-16_ohm_m2": 76.7}, "ground_state": {"method": "r²SCAN", "program": "dft", "energy_above_hull_meV_per_atom": 0, "magnetic_order": "none"}, "notes_on_the_results": {"notes": ["The plasma frequency is 1.25 eV in the ab plane and 2.88 along c, with a root mean square of 1.95.", "The resistivity times λ is 76.7 × 10⁻¹⁶ Ω m² in the ab plane and 22.0 along c, with a harmonic mean of 41.9."]}, "run_times": {"this_property": ["r²SCAN single point with band energies, 14 runs (18 atoms, 162 k-points): from 18 s (bands at 32 k-points) to 2.6 min (bands at 760 k-points) on 16 vCPUs (AMD EPYC), summing to 19 min.", "BoltzTraP2, band interpolation and Boltzmann transport, 6 runs (18 atoms): from 2 s (7 bands, 32 irreducible k-points) to 39 s (8 bands, 2,280 irreducible k-points) on 4 vCPUs (AMD EPYC), summing to 58 s.", "Together these used 5.2 vCPU-hours."]}}